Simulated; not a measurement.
{"formula": "BBr3", "space_group": "P6_3/m", "property": "relaxed structure and formation energy", "method": {"name": "r²SCAN+rVV10", "program": "dft", "known_error": "On crystals of molecules or chains in our tests, it missed measured formation enthalpies by 0.07 eV per atom and volumes by 3% on average. Its competing phases and elements may have used any of our builds. Put on one zero, their energies agreed within 0.13 meV per atom in nine of ten, but about one magnetic run in fifty ended in another state."}, "notes": ["A learned potential took the relaxation's first steps, and DFT finished it. No distortion of lower symmetry was looked for, except any that an order of spins or orbitals brings, so the crystal may be unstable against one.", "The hull is built from a list of measured and predicted phases of these elements, in the same method. Most of those were relaxed by a learned potential and then loosely by DFT, which in a few left the potential's cell as it was.", "The cohesive energy is relative to free atoms, and not to free molecules.", "Our list of phases has no other structure of this formula, so none was compared.", "In a crystal of molecules, the gap in r²SCAN+rVV10 was typically 35 to 45% narrower than by G₀W₀ in our tests."], "structure": {"cell": {"a": 6.391, "c": 6.717}, "sites": [["B", "2c", "1/3", "2/3", 0.25], ["Br", "6h", 0.045, 0.3611, 0.25]], "relaxed_in": "r²SCAN+rVV10", "before_relaxation": {"source": "a measured one from the Crystallography Open Database", "space_group": "P6_3/m", "cell": {"a": 6.43, "c": 6.847}, "sites": [["B", "2c", "1/3", "2/3", 0.25], ["Br", "6h", 0.0472, 0.3631, 0.25]]}}, "values": {"formation_energy_eV_per_atom": -0.555, "energy_above_hull_meV_per_atom": 0, "cohesive_energy_eV_per_atom": 3.24, "band_gap_eV": 4.01, "gap_is_direct": false, "least_direct_gap_eV": 4.39, "density_g_per_cm3": 3.5, "volume_Å3_per_atom": 29.7, "magnetic_order": "none", "dimensions_of_bonding": 0, "is_polar": false, "nearest_neighbours_Å": {"B–Br": 1.9}, "neighbours": {"B": "3 Br at 1.90 Å", "Br": "1 B at 1.90 Å"}, "lowest_mixture_of_other_formulas": [{"formula": "B9Br9", "space_group": "R32", "share_of_atoms": 0.5, "formation_energy_eV_per_atom": -0.344, "structure_is_from": "the Materials Project"}, {"formula": "Br2", "share_of_atoms": 0.5}], "energy_above_that_mixture_meV_per_atom": -383}, "measured": ["Measured at an unlisted temperature: a = 6.430 Å and c = 6.847 Å (Santiso-Quiñones and Krossing, Zeitschrift für anorganische und allgemeine Chemie 634, 704, 2008; COD 1511460). The relaxed volume is 3.1% smaller. In the measured cell, the relaxed fractional coordinates put every atom within 0.02 Å of its measured place.", "The measured melting point is 227 K (quoted by Bagheri and Komsa, arXiv:2207.07364, 2022).", "Measured: density 3.41 g/cm³ (hexagonal, calculated from crystal structure).", "Measured: density 3.41 g/cm³ (hexagonal, calculated from unit cell).", "Measured: volume 30.65 Å³/atom (diffraction)."], "notes_on_the_results": {"notes": ["The strongest bonds, judged by their lengths, form separate BBr₃ groups, and the shortest contact between those is Br–Br at 3.77 Å.", "The formation energy is relative to α-rhombohedral B and solid Br₂.", "The relaxed crystal is itself among the listed phases, one from the Materials Project, and the Materials Project or the COD lists a sample in its space group.", "No moments survive from a start with parallel spins.", "The band gap is indirect, from K to a point near k = (0, 0, 0.17). The least direct gap lies at a point near k = (0.43, 0.14, 0.28). Here k is in the reciprocal axes of the conventional cell."]}, "run_times": {"relaxation_and_ground_state": ["r²SCAN+rVV10 single point (8 atoms, 4×4×4 k-mesh, spin-polarised): 13 s on 4 vCPUs (Intel Xeon).", "r²SCAN+rVV10 relaxation (8 atoms, 4×4×4 k-mesh, 7 steps): 14 s on 4 vCPUs (Intel Xeon).", "r²SCAN+rVV10 relaxation (8 atoms, 6×6×6 k-mesh, 2 steps): 4 s on 16 vCPUs (AMD EPYC).", "r²SCAN+rVV10 single point with band energies, 2 runs (8 atoms, 4×4×4 k-mesh): 12 s (bands at 66 k-points) and 13 s (bands at 50 k-points) on 4 vCPUs (Intel Xeon).", "Together these used 4.5 vCPU-minutes."]}}